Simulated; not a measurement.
{"formula": "MgTiO3", "space_group": "R-3", "property": "point defect", "of": {"defect": "Mg on Ti's site"}, "method": {"name": "HSE06 supercell at one k-point, with the atoms held where r²SCAN left them after a search in PBEsol, and corrected for its size", "program": "VASP 6.6.1, with our DFT code for the band gap and the permittivities, and pydefect 0.10.1 for the correction", "known_error": "This sort of defect wasn't checked systematically, but donors' levels deeper than 0.1 eV were 0.3 eV from measured ones on average, and anion vacancies' 0.5 eV; it binds localised holes less deeply than our study in r²SCAN, by up to 2 eV in the widest gaps."}, "notes": ["Charges from +2 to −2 were calculated, in a supercell of 80 atoms whose images lie 10.1 Å apart. There, at one mean-value k-point, away from Γ, VASP relaxed 15 defect structures with PBEsol, and then, with r²SCAN, the best at each charge that the defect held. A relaxation stops, often at its first step in the second functional, once it is predicted to gain under 4 meV more in the first or 8 meV in the second, and that gain is counted. One that runs out of steps may have up to 50 meV left. The size correction (after Kumagai and Oba) uses a static permittivity of 12 to 21 by axis.", "Only the nearest neighbours are listed, so longer bonds may be left out.", "In such a compound of Ti, HSE06's gap may be too wide as well as too narrow, and the levels' depths err with it.", "The remaining notes are on the crystal's structure and ground state.", "In a wide-gap oxide of Ti, V, Nb, Ta, Mo or W, the gap in r²SCAN is typically 0 to 15% below the measured edge of absorption, by our tests."], "caution": "Some of these results are doubtful; see the notes after them.", "structure": {"cell": {"a": 5.054, "c": 13.879}, "sites": [["Mg", "6c", 0, 0, 0.1454], ["Ti", "6c", 0, 0, 0.356], ["O", "18f", 0.0177, 0.3717, 0.92]], "relaxed_in": "r²SCAN", "starting_structure": "a measured one from the Crystallography Open Database"}, "values": {"host_band_gap_eV": 5.31, "stable_charges": null, "transition_levels": [{"charges": "+1/-1", "above_valence_band_eV": null, "below_conduction_band_eV": null}, {"charges": "-1/-2", "above_valence_band_eV": 1.43, "below_conduction_band_eV": 3.88}]}, "ground_state": {"method": "r²SCAN", "program": "our DFT code", "energy_above_hull_meV_per_atom": 0, "magnetic_order": "none"}, "notes_on_the_results": {"notes": ["VASP then ran HSE06 on five of the defect's structures and on the perfect cell, with the atoms held. Those are the states that were stable in r²SCAN or might become so, and the hybrid hasn't tested any other charge. The valence-band top is the perfect cell's highest level, moved by r²SCAN's step from its k-point to the true top, and the gap of 5.3 eV is HSE06's by our DFT code.", "The study in r²SCAN has these doubts. The closed shell at a charge of 0 came out unstable beside a stable open one, from whose structure it wasn't started. So a lower form or spin of it may have been missed, and its energy and levels aren't settled. By this method a hole also traps itself in the perfect crystal, by 0.70 eV, so no more than the rest of its depth binds it to the defect. The hybrid ran only on its structures, so a level beside a charge of 0 isn't settled here either.", "As the Fermi level rises through the gap, the defect's charge seems to go from +1 to −1, then −2. (+1/−1) isn't settled, and came out 1.08 eV above the valence-band top and 4.23 eV below the conduction-band bottom. It takes more than one electron at once (negative U), and there the charge 0 lies 0.14 eV higher. (−1/−2) lies 1.43 eV above the valence-band top and 3.88 eV below the conduction-band bottom.", "Counting from the valence-band top, the study from r²SCAN's energies, in the same gap, has (+1/−1) unsettled at 0.84 eV; (−1/−2) at 1.86 eV. That study's energy at a charge of −1 isn't plain r²SCAN's, whose self-interaction tends to spread a carrier. The trapped hole's energy is taken from its orbital, as calculated in the same structure without that carrier. Not all of that study's levels are settled.", "At a charge of −2, it has 6 O at 1.99 to 2.18 Å, where Ti had 6 O at 1.86 to 2.10 Å. At a charge of −1, with one unpaired electron and 76% of the atoms' spin on one O, it has 6 O at 1.98 to 2.15 Å, where Ti had 6 O at 1.86 to 2.10 Å. At a charge of +1, with one unpaired electron and 67% of the atoms' spin on two O, it has 6 O at 1.95 to 2.17 Å, where Ti had 6 O at 1.86 to 2.10 Å, and lies 0.4 Å off the site, and one O atom has moved 1.7 Å off its site.", "At a charge of +1, HSE06 leaves a force of 1.5 eV/Å, net of any in the perfect cell, on an atom, so that state might gain up to some tenths of an eV by relaxing. With self-interaction taken out, the study in r²SCAN traps a hole 1.86 eV from the valence-band top, at a charge of −1. Methods can differ by half an eV or more on such a carrier, even on one structure."]}, "run_times": {"this_property": ["Our DFT code, r²SCAN single point (10 atoms, 98 k-points): 4 s on 4 vCPUs (AMD EPYC).", "Our DFT code, HSE06 single point with band energies (10 atoms, 4×4×4 k-mesh, bands at 4 k-points): 26 s on 16 vCPUs (AMD EPYC).", "Our DFT code, r²SCAN single point with band energies (10 atoms, 6×6×6 k-mesh, bands at 4 k-points): 7 s on 4 vCPUs (AMD EPYC).", "Our DFT code, r²SCAN DFPT Γ-point phonons, permittivity and Born charges with their ground state (10 atoms, 98 k-points, 98-point k-mesh for the density and further k-points of its own for the field's response): 7 s on 16 vCPUs (AMD EPYC).", "pydefect, finite-size charge corrections, 25 runs: 1 to 4 s each on 4 vCPUs, summing to 58 s.", "Its runs, timed or not, include those on the perfect crystal, and the semilocal search for the defect's structures."]}}